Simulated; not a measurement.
{"title": "H* + H* → H₂(g), at two neighbouring rebonded atoms at a step's foot (Si–H and Ge–H) on Si(001)-2×1 with rebonded SB steps", "sort": "recombinative desorption", "process": "epitaxy on Si from the vapour, or its doping, pretreatment or contamination", "equation": "H* + H* → H₂(g)", "surface": "Si(001)-2×1 with rebonded SB steps: a strip of the top layer, three dimers long, that repeats every eight surface spacings. The steps cross its dimer rows, and the lower terrace's first atoms are bonded to their edges. It is clean but for the reacting site. The site is two neighbouring rebonded atoms at a step's foot (Si and Ge), which each bear H. In the equation, * marks a group on the surface.", "series": [{"series": "recombinative desorption, as the face changes (reaction: H* + H* → H₂(g); crystal: Si; cover of the other sites: none; site's atoms: Si and Ge)", "what_changes": "the face", "here": "(001)-2×1 with rebonded SB steps, at two neighbouring rebonded atoms at a step's foot (Si–H and Ge–H)"}, {"series": "recombinative desorption, as the site's atoms change (reaction: H* + H* → H₂(g); crystal: Si; face: (001)-2×1 with rebonded SB steps; cover of the other sites: none; site: two neighbouring rebonded atoms at a step's foot)", "what_changes": "the site's atoms", "here": "at two neighbouring rebonded atoms at a step's foot (Si–H and Ge–H)"}, {"series": "recombinative desorption, as the reaction changes (crystal: Si; face: (001)-2×1 with rebonded SB steps; cover of the other sites: none; site: two neighbouring rebonded atoms at a step's foot; site's atoms: Si and Ge)", "what_changes": "the reaction", "here": "H* + H* → H₂(g), at two neighbouring rebonded atoms at a step's foot (Si–H and Ge–H)"}, {"series": "recombinative desorption, as the cover of the other sites changes (reaction: H* + H* → H₂(g); crystal: Si; face: (001)-2×1 with rebonded SB steps; at two neighbouring rebonded atoms at a step's foot (Si–H and Ge–H))", "what_changes": "the cover of the other sites", "here": "none"}, {"series": "recombinative desorption, as the site changes (reaction: H* + H* → H₂(g); crystal: Si; face: (001)-2×1 with rebonded SB steps; cover of the other sites: none; site's atoms: Si and Ge)", "what_changes": "the site", "here": "at two neighbouring rebonded atoms at a step's foot (Si–H and Ge–H)"}], "method": {"slab": "The slab has 7 atomic layers, and was built at the bulk's r²SCAN+rVV10 lattice constants. Its lowest two layers are held, as is the underside's ending of H. The top's reconstruction and cover were chosen, and weren't tested against others. For this record DFT relaxed all but the 128 held atoms of the slab's 270 (GeSi₂₀₃H₆₆), in a periodic cell of 15.37 by 30.75 Å at 90° (4.73 nm²) that is 22.5 Å high.", "dft": "Plane-wave PAW DFT in our DFT code, with a cutoff of 510 eV (around which the plane waves fade out), the single k-point (0.25, 0.25), Gaussian smearing of 0.02 eV and a dipole correction. Each gas is one molecule in a box, at the same cutoff. Structures were converged on r²SCAN+rVV10's own forces, to 0.03 eV/Å unless a doubt says otherwise, by our optimiser, in which a learned potential only chooses the next point. Each energy is then a single point with a search for lower electronic states, magnetic ones included. The values in HSE06-D3(BJ), rev-vdW-DF2 and RPBE are such single points on r²SCAN+rVV10's structures, and not those methods' own minima or saddles. RPBE has no dispersion term, so can put a state that dispersion binds, as it does a large adsorbed molecule, far too high.", "search": "Paths were searched with the potential PET-MAD (PET-MAD-S 1.6, learned from r²SCAN without spin), with D3(BJ) added. From 1 choice of reacting atoms it relaxed 96 poses with the bonds half made, tried to climb from 2 of them to saddles, and drove the bonds from 10 other starts, and found 12 paths, repeats included. One of the lowest paths was then tried in DFT. Each saddle has a negative curvature in DFT, and was followed down on both sides. A lower path, or another reaction altogether, may exist.", "zero_point_terms": "They are harmonic, from the vibrations of 9 atoms at and around the reacting bonds, with all the others held. Each is for r²SCAN+rVV10's own states, and needn't suit a method whose value is between others.", "warnings": "The optimiser's points go through the program's interface for dynamics, which can warn of a trajectory's energy whenever the search jumps to an unrelated structure. A real change of electronic state at a given structure shows against its single point, and is then listed as a doubt."}, "known_errors": ["This sort of step missed our check against measurements. Against 6 measured barriers to the desorption of H₂ from Si, Ge and diamond, and of HCl and HBr from Ge, with zero-point terms added and the lowest of our mechanisms for each, r²SCAN+rVV10 was off by 0.33 eV on average (15% of their mean size), and too high in 4. On the same structures the error was 0.34 eV (15%) in HSE06-D3(BJ), 0.43 eV (19%) in rev-vdW-DF2, 0.49 eV (21%) in RPBE. Of 8 differences over 0.3 eV between those cases, r²SCAN+rVV10 had the right sign in 8, and was off by 0.63 eV (39%) on average. Most of the references rest on desorption peaks with an assumed prefactor, and are uncertain by about 15%. The largest misses, on diamond, are each for one mechanism. ", "In 94 random steps of this kind, a second search with two to four times the tries found a path more than 0.1 eV lower, or one with no barrier, in 6, where barriers averaged 1.0 eV. Six slower ones hadn't ended, and neither search can find a mechanism that wasn't among its routes.", "On our structures, mostly of non-metals, VASP's single points repeated 133 of r²SCAN+rVV10's barriers to 0.008 eV on average (1% of their mean size), and 159 reaction energies to 0.012 eV (1%). A finer k-mesh moved such values by under 0.01 eV on average (under 1%), and by 0.17 eV at most.", "Energies are electronic ones, extrapolated to no smearing, with no zero-point, thermal or entropy terms and no spin–orbit coupling. They hold for this slab and coverage, and the slab's size wasn't varied for this case."], "doubts": ["Some of these results are doubtful; see the notes after them."], "reacting_bonds": {"site_and_mechanism": "the two groups join and leave", "bonds_to_form": ["H269–H270"], "bonds_to_break": ["Si23–H269", "Ge24–H270"]}, "outcome": "One saddle was found on the path.", "values": [{"quantity": "barrier", "definition": "The energy of the saddle less that of the surface before the step.", "eV": {"r²SCAN+rVV10": 1.85, "HSE06-D3(BJ)": 1.83, "rev-vdW-DF2": 1.58, "RPBE": 1.62}, "agreement": "The slab's 3 methods with dispersion span 0.27 eV, or 15% of r²SCAN+rVV10's value.", "zero_point_term_to_add_eV": {"r²SCAN+rVV10": -0.07}}, {"quantity": "reverse barrier", "definition": "The energy of the saddle less that of the path's end.", "eV": {"r²SCAN+rVV10": 0.13, "HSE06-D3(BJ)": 0.19, "rev-vdW-DF2": 0.21, "RPBE": 0.31}, "agreement": "The slab's 3 methods with dispersion span 0.08 eV, or 62% of r²SCAN+rVV10's value.", "zero_point_term_to_add_eV": {"r²SCAN+rVV10": 0.02}}, {"quantity": "reaction energy", "definition": "The energy of the products apart less that of the surface before the step. It's negative where the step releases energy. The surface after is the lowest of 3 relaxed forms.", "eV": {"r²SCAN+rVV10": 1.78, "HSE06-D3(BJ)": 1.76, "rev-vdW-DF2": 1.43, "RPBE": 1.29}, "agreement": "The slab's 3 methods with dispersion agree on the sign, and span 0.35 eV, or 20% of r²SCAN+rVV10's value. RPBE, without dispersion, has the same sign as r²SCAN+rVV10.", "zero_point_term_to_add_eV": {"r²SCAN+rVV10": -0.16}}, {"quantity": "reaction energy before anything leaves", "definition": "The energy of the path's end less that of the surface before the step.", "eV": {"r²SCAN+rVV10": 1.72, "HSE06-D3(BJ)": 1.64, "rev-vdW-DF2": 1.37, "RPBE": 1.32}, "agreement": "The slab's 3 methods with dispersion agree on the sign, and span 0.35 eV, or 20% of r²SCAN+rVV10's value. RPBE, without dispersion, has the same sign as r²SCAN+rVV10.", "zero_point_term_to_add_eV": {"r²SCAN+rVV10": -0.1}}, {"quantity": "desorption energy of what leaves", "definition": "The energy of the products apart less that of the path's end. It includes the surface's relaxation afterwards, and no barrier to it was searched for.", "eV": {"r²SCAN+rVV10": 0.06, "HSE06-D3(BJ)": 0.12, "rev-vdW-DF2": 0.06, "RPBE": -0.03}, "agreement": "The slab's 3 methods with dispersion agree on the sign, and span 0.06 eV.", "zero_point_term_to_add_eV": {"r²SCAN+rVV10": -0.06}}], "rate_constants": {"about": "log₁₀ of rates in s⁻¹ over one saddle at one site, by harmonic transition-state theory. Each takes its method's energies, and r²SCAN+rVV10's quantum vibrations of the atoms that the zero-point terms cover, with those under 50 cm⁻¹ raised to that. The spread is that of the methods with dispersion. It isn't the whole error, since tunnelling, other paths, anharmonic motion and the other atoms' entropy are left out. None is given where a barrier is too low for the theory, or from a molecule that the method binds by under 3kT. They haven't been checked against measurements, and aren't rates of growth or etching.", "tables": [{"of": "From the surface before the step over the saddle.", "rates": [{"celsius": 400, "log10_per_second": {"r²SCAN+rVV10": -0.1, "HSE06-D3(BJ)": 0.0, "rev-vdW-DF2": 2.0, "RPBE": 1.6}, "spread_in_decades": 2.1}, {"celsius": 600, "log10_per_second": {"r²SCAN+rVV10": 3.0, "HSE06-D3(BJ)": 3.1, "rev-vdW-DF2": 4.6, "RPBE": 4.3}, "spread_in_decades": 1.6}, {"celsius": 800, "log10_per_second": {"r²SCAN+rVV10": 5.0, "HSE06-D3(BJ)": 5.1, "rev-vdW-DF2": 6.3, "RPBE": 6.1}, "spread_in_decades": 1.3}, {"celsius": 1000, "log10_per_second": {"r²SCAN+rVV10": 6.4, "HSE06-D3(BJ)": 6.4, "rev-vdW-DF2": 7.4, "RPBE": 7.3}, "spread_in_decades": 1.0}]}]}, "notes": ["HSE06-D3(BJ)'s values are less sure, since the program warned of the surface before the step, the saddle, the path's end and the surface after the step (dispersion reference change)."], "states": {"about": "All of these are r²SCAN+rVV10's, unless a key names another method. An atom's number is its place in the cell, and a bonded neighbour is any atom within about 1.3 times the sum of the covalent radii, which at a saddle can be a mere contact. Energies count from the surface before the step, with any arriving gas far away. An imaginary wavenumber is from DFT's curvature along a direction that the optimiser's model gave, so its size is a lower limit. Stiff vibrations are the harmonic ones above 1300 cm⁻¹, of the atoms around the reacting bonds alone. Bader's charges are left out where their basins were doubtful, and on a slab with covalent bonds between like atoms, where their signs can mislead. Löwdin's are on another scale, and are too positive by the electrons that their orbitals miss, as their mean shows. Atoms' moments are Hirshfeld's. A slab's gap and edges are those of the whole thin slab at its k-points, surface states and underside included, so they aren't the material's own. Those points omit Γ, so they can overstate even the slab's gap, and serve only to compare states. Where a molecule has no bound empty level, its LUMO is a state of its box. The dipole is the whole cell's, and is positive where its positive end is on top.", "in_order": [{"state": "the surface before the step", "is": "a minimum", "energy_eV": 0.0, "lengths_Å": {"H269–H270": 3.81, "Si23–H269": 1.49, "Ge24–H270": 1.54}, "stiff_vibrations_per_cm": [2061, 2162], "bonded_neighbours_Å": {"Si23": "H269 1.49, Si55 2.37, Si54 2.39, Si27 2.49", "Ge24": "H270 1.54, Si55 2.44, Si56 2.44, Si28 2.53", "H269": "Si23 1.49", "H270": "Ge24 1.54"}, "loewdin_charges_e": {"Si23": 0.18, "Ge24": 0.06, "H269": -0.04, "H270": -0.01, "mean of all atoms": 0.04}, "moments_muB": {"cell": 0.0, "Si21": -0.21, "Si22": 0.16, "Si8": -0.14, "Si7": 0.12}, "gap_eV": {"r²SCAN+rVV10": 0.38, "HSE06-D3(BJ)": 0.68}, "band_edges_from_the_vacuum_eV": {"r²SCAN+rVV10": {"highest_filled": -5.03, "lowest_empty": -4.65}, "HSE06-D3(BJ)": {"highest_filled": -5.13, "lowest_empty": -4.46}}, "dipole_e_Å": -0.3}, {"state": "the path's start", "is": "a minimum", "energy_eV": 0.0, "lengths_Å": {"H269–H270": 3.81, "Si23–H269": 1.49, "Ge24–H270": 1.54}}, {"state": "the saddle", "is": "a saddle", "energy_eV": 1.85, "lengths_Å": {"H269–H270": 0.84, "Si23–H269": 2.08, "Ge24–H270": 2.16}, "angles_deg": {"Si23–H269–H270": 133, "Ge24–H270–H269": 132}, "imaginary_wavenumber_per_cm": 77, "stiff_vibrations_per_cm": [2746], "bonded_neighbours_Å": {"Si23": "Si55 2.34, Si54 2.40, Si27 2.49", "Ge24": "Si55 2.44, Si56 2.49, Si28 2.57", "H269": "H270 0.84", "H270": "H269 0.84"}, "loewdin_charges_e": {"Si23": 0.12, "Ge24": -0.06, "H269": 0.01, "H270": 0.04, "mean of all atoms": 0.04}, "gap_eV": {"r²SCAN+rVV10": 0.4, "HSE06-D3(BJ)": 0.67}, "dipole_e_Å": -0.3}, {"state": "the path's end", "is": "a minimum", "energy_eV": 1.72, "lengths_Å": {"H269–H270": 0.75, "Si23–H269": 3.04, "Ge24–H270": 3.02}, "stiff_vibrations_per_cm": [4316], "bonded_neighbours_Å": {"Si23": "Si55 2.34, Si54 2.35, Si27 2.48", "Ge24": "Si55 2.48, Si56 2.50, Si28 2.62", "H269": "H270 0.75", "H270": "H269 0.75"}, "loewdin_charges_e": {"Si23": 0.21, "Ge24": -0.12, "H269": 0.04, "H270": 0.04, "mean of all atoms": 0.04}, "moments_muB": {"cell": 0.0, "Si8": -0.28, "Si7": 0.23}, "gap_eV": {"r²SCAN+rVV10": 0.38, "HSE06-D3(BJ)": 0.64}, "dipole_e_Å": -0.35}, {"state": "the surface after the step", "is": "a minimum", "bonded_neighbours_Å": {"Si23": "Si54 2.34, Si55 2.34, Si27 2.48", "Ge24": "Si55 2.49, Si56 2.51, Si28 2.61"}, "loewdin_charges_e": {"Si23": 0.21, "Ge24": -0.12, "mean of all atoms": 0.04}, "gap_eV": {"r²SCAN+rVV10": 0.39, "HSE06-D3(BJ)": 0.66}, "band_edges_from_the_vacuum_eV": {"r²SCAN+rVV10": {"highest_filled": -5.05, "lowest_empty": -4.66}, "HSE06-D3(BJ)": {"highest_filled": -5.14, "lowest_empty": -4.48}}, "dipole_e_Å": -0.36, "other_bonds_since_the_reactants": "Si4–Si59 formed"}, {"state": "the leaving gas", "is": "a molecule of H₂", "lengths_Å": {"H269–H270": 0.74}, "stiff_vibrations_per_cm": [4430], "bonded_neighbours_Å": {"H269": "H270 0.74", "H270": "H269 0.74"}, "loewdin_charges_e": {"H269": 0.04, "H270": 0.04, "mean of all atoms": 0.04}, "homo_lumo_gap_eV": {"r²SCAN+rVV10": 10.91, "HSE06-D3(BJ)": 11.49}}]}, "structures": {"about": "Positions in Å of the reacting groups and the atoms that hold them, with the vacuum along +z. The slab is periodic in its plane, so two bonded atoms may be printed a cell apart. The minima and saddles are r²SCAN+rVV10's.", "the path's start": "Si23 7.69 10.49 13.70; Ge24 11.52 10.61 13.77; Si27 7.72 12.97 13.58; Si28 11.46 13.14 13.59; Si54 5.70 9.84 12.54; Si55 9.61 9.79 12.50; Si56 13.45 9.82 12.51; H269 7.72 10.03 15.12; H270 11.53 10.06 15.20", "the saddle": "Si23 7.75 10.53 13.58; Ge24 11.42 10.57 13.87; Si27 7.73 13.02 13.57; Si28 11.46 13.12 13.59; Si54 5.69 9.81 12.57; Si55 9.64 9.79 12.41; Si56 13.40 9.80 12.57; H269 9.00 10.27 15.22; H270 9.83 10.26 15.30", "the path's end": "Si23 7.68 10.70 13.33; Ge24 11.49 10.44 14.10; Si27 7.74 13.17 13.57; Si28 11.49 13.02 13.64; Si54 5.65 9.81 12.56; Si55 9.68 9.79 12.52; Si56 13.36 9.80 12.55; H269 8.48 10.15 16.21; H270 9.21 10.08 16.04"}, "notes_on_the_results": {"doubts": ["Each slab's structure was made without spin, and wasn't made again where a single point found a lower state, to keep the steps buckled. ", "The single point of the surface before the step has a force of 0.11 eV/Å, where the run that made its structure had 0.02. That run had no spin, and the single point has moments.", "The single point of the path's start has a force of 0.10 eV/Å, where the run that made its structure had 0.01. That run had no spin, and the single point has moments.", "The single point of the path's end has a force of 0.25 eV/Å, where the run that made its structure had 0.03. That run had no spin, and the single point has moments."]}, "run_times": ["relaxations with the learned potential PET-MAD and D3(BJ) (270 atoms): 126 s on 8 vCPUs (AMD EPYC).", "r²SCAN+rVV10 relaxation in our DFT code, with the learned potential PET-MAD choosing the steps, 7 runs (268 to 270 atoms): 242 to 1,139 s each on 16 vCPUs (AMD EPYC, Intel Xeon).", "a run of our DFT code that needed more memory, 12 runs (268 to 270 atoms): 169 to 709 s each on 16 vCPUs (AMD EPYC, AMD EPYC 9R45, Intel Xeon).", "r²SCAN+rVV10 single point in our DFT code, with a search for lower electronic states, 10 runs (268 to 270 atoms): 514 to 6,789 s each on 32 vCPUs (AMD EPYC, Intel Xeon).", "search for the step's paths with the learned potential PET-MAD and D3(BJ) (270 atoms): 1,381 s on 16 vCPUs (AMD EPYC).", "r²SCAN+rVV10 search for saddles and their ends in our DFT code, with the learned potential PET-MAD choosing the steps (270 atoms): 1,581 s on 16 vCPUs (AMD EPYC).", "r²SCAN+rVV10 relaxation of a molecule in our DFT code, with the learned potential PET-MAD choosing the steps (2 atoms): 11 s on 8 vCPUs (AMD EPYC).", "r²SCAN+rVV10 single point of a molecule in our DFT code, with a search for lower electronic states (2 atoms): 15 s on 8 vCPUs (AMD EPYC).", "rev-vdW-DF2 single point of a molecule in our DFT code, with a search for lower electronic states (2 atoms): 15 s on 8 vCPUs (Intel Xeon).", "RPBE single point of a molecule in our DFT code, with a search for lower electronic states (2 atoms): 9 s on 8 vCPUs (Intel Xeon).", "HSE06-D3(BJ) single point of a molecule in our DFT code, with a search for lower electronic states (2 atoms): 12 s on 8 vCPUs (Intel Xeon).", "rev-vdW-DF2 single point in our DFT code, with a search for lower electronic states (270 atoms): 673 s on 32 vCPUs (AMD EPYC 9755).", "RPBE single point in our DFT code, with a search for lower electronic states (270 atoms): 1,102 s on 16 vCPUs (Intel Xeon).", "HSE06-D3(BJ) single point in our DFT code, with a search for lower electronic states (270 atoms): 94 s on one H100.", "rev-vdW-DF2 single points on 3 structures in our DFT code, with a search for lower electronic states (270 atoms): 1,160 s on 32 vCPUs (Intel Xeon).", "RPBE single points on 3 structures in our DFT code, with a search for lower electronic states (270 atoms): 1,245 s on 16 vCPUs (Intel Xeon).", "HSE06-D3(BJ) single points on 3 structures in our DFT code, with a search for lower electronic states (270 atoms): 210 s on one H100.", "r²SCAN+rVV10 force constants by finite differences in our DFT code, 4 runs (268 to 270 atoms): 1,372 to 4,980 s each on 16 vCPUs (AMD EPYC, Intel Xeon).", "r²SCAN+rVV10 force constants by finite differences in our DFT code (2 atoms): 25 s on 8 vCPUs (Intel Xeon)."]}